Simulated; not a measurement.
{"formula": "Sc6GeTe5", "space_group": "C2/m", "property": "plasma frequency and Fermi velocity", "method": {"name": "r²SCAN", "program": "The DFT code and BoltzTraP2 26.3.1", "known_error": "In our tests on 28 metals, its plasma frequencies missed the measured ones by 13% in the median and were mostly too high, most of all in the magnets Fe and FeSn, at 1.7 and 2.6 times the measured."}, "notes": ["BoltzTraP2 interpolated the bands from 1550 irreducible k-points. The sums over the Fermi surface are at 300 K, without spin–orbit coupling. The plasma frequency is Drude's, unscreened. All electrons are taken to have one mean free path λ, which isn't calculated. Correlations that make electrons heavier are left out."], "values": {"plasma_frequency_eV": 2.91, "rms_fermi_velocity_1e5_m_per_s": 3.53, "resistivity_times_mean_free_path_1e-16_ohm_m2": 21.6, "lowest_plasma_frequency_eV": 2.72, "highest_plasma_frequency_eV": 3.09, "resistivity_times_mean_free_path_along_best_axis_1e-16_ohm_m2": 19.5, "resistivity_times_mean_free_path_along_worst_axis_1e-16_ohm_m2": 24.8}, "structure": {"cell": {"a": 7.162, "b": 12.394, "c": 7.142, "beta": 109.48}, "sites": [["Sc", "4i", 0.222, 0, 0.7648], ["Sc", "8j", 0.2266, 0.1512, 0.2292], ["Ge", "2a", 0, 0, 0], ["Te", "2d", 0, 0.5, 0.5], ["Te", "4g", 0, 0.335, 0], ["Te", "4h", 0, 0.1746, 0.5]], "relaxed_in": "r²SCAN", "starting_structure": "a calculated one from the Alexandria database"}, "ground_state": {"method": "r²SCAN", "program": "dft", "energy_above_hull_meV_per_atom": 14, "magnetic_order": "none"}, "notes_on_the_results": {"notes": ["The plasma frequency is 3.09 eV at 33° from the normal to the ab plane, 2.90 along b and 2.72 at 33° from a, with a root mean square of 2.91.", "The resistivity times λ is 19.5 × 10⁻¹⁶ Ω m² at 32° from the normal to the ab plane, 21.1 along b and 24.8 at 32° from a, with a harmonic mean of 21.6."]}, "run_times": {"this_property": ["r²SCAN single point with band energies, 7 runs (12 atoms, 180 k-points): from 13 s (bands at 88 k-points) to 84 s (bands at 1,550 k-points) on 16 vCPUs (AMD EPYC), summing to 3.8 min.", "BoltzTraP2, band interpolation and Boltzmann transport, 4 runs (12 atoms): from 3 s (6 bands, 88 irreducible k-points) to 11 s (6 bands, 1,550 irreducible k-points) on 4 vCPUs (AMD EPYC), summing to 21 s.", "Together these used 63 vCPU-minutes."]}}